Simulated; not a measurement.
{"title": "On fluorinated monoclinic HfO₂(-111), with 18.3 F per nm², one Hf atom takes 3 tfac in exchange for the surface's halide", "sort": "ligand exchange", "process": "A model of a step in thermal atomic layer etching. Materials and reagents are varied systematically, so this pair needn't be a known or workable etch.", "surface": "fluorinated monoclinic HfO₂(-111), with 18.3 F per nm². The reacting atom is one of the top Hf atoms, chosen for its bonds to F. As prepared it has 5 F and 3 O as neighbours, of which 1 F is terminal. But the starting surface here is a rebuilt form that a search found, 1.19 eV below the prepared one in r²SCAN+rVV10, in which the Hf atom has already come out onto the surface, 6.3 Å from its site, and has 6 F as neighbours. An O and an F have also traded sites 8 Å from that atom, which gives 0.2 eV of that gain.", "notation": "Each energy is that of its equation's right side less the left, so it's negative where energy is released. What isn't in square brackets is a gas. tfac is trifluoroacetylacetonate.", "series": [{"series": "On fluorides and fluorinated surfaces, a metal atom takes 3 tfac in exchange for the surface's halide", "what_changes": "the surface", "here": "fluorinated monoclinic HfO₂(-111), with 18.3 F per nm²"}, {"series": "On fluorinated monoclinic HfO₂(-111), with 18.3 F per nm², one Hf atom takes 3 of an anionic ligand in exchange for the surface's halide", "what_changes": "the ligand", "here": "tfac"}, {"series": "On fluorinated monoclinic HfO₂(-111), with 18.3 F per nm², one Hf atom takes one tfac after another", "what_changes": "their number", "here": 3}], "method": {"slab": "The slab was cut from the bulk crystal, with 3 trilayers, of which the lowest is held. Some of the top layer's O were each exchanged for two F, at places that were sought with the learned potential PET-MAD and ranked in r²SCAN+rVV10. That layer is an oxyfluoride, with about a quarter of the F below the surface. Its back has the same ending, which is held too. For this record DFT relaxed all but the 48 held atoms of the slab's 132 (Hf₃₆O₄₈F₄₈), in a periodic cell of 11.87 by 12.09 Å at 114° (1.31 nm²) that is 30 Å high.", "dft": "Plane-wave PAW DFT in our DFT code, with a cutoff of 570 eV (around which the plane waves fade out), the Γ point alone, Gaussian smearing of 0.02 eV and a dipole correction. Each gas is one molecule in a box, at the same cutoff. Structures were converged on r²SCAN+rVV10's own forces, to 0.03 eV/Å unless a doubt says otherwise, by our optimiser, in which a learned potential only chooses the next point. Each energy is then a single point with a search for lower electronic states, magnetic ones included. The values in HSE06-D3(BJ), rev-vdW-DF2, RPBE and ωB97M-V are such single points on r²SCAN+rVV10's structures, and not those methods' own minima or saddles. RPBE has no dispersion term, so can put a state that dispersion binds, as it does a large adsorbed molecule, far too high.", "search": "Each changed surface was searched with the potential PET-MAD-S 1.6, learned from r²SCAN without spin, with D3(BJ) added, in 528 to 816 relaxations from random starts, short hot dynamics, ligands placed anew and hops of anions. Only forms in which every ligand is whole and bonded to the reacting atom, and no other metal atom has moved by over 1.6 Å, were counted. Those counts include a deeper search, from new starts and with more moves of anions, for the starting surface, the surface with 2 tfac on its Hf atom and 2 F fewer, the surface with 3 tfac on its Hf atom and 3 F fewer and the surface without its Hf atom and 4 F. The prepared surface stays the start unless DFT puts another form over 0.1 eV lower. For the surface with 3 tfac on its Hf atom and 3 F fewer, DFT also relaxed a form that was found from another start, or on the matching slab of Zr. A further search began from a form of the state before that DFT had relaxed. More starts were then made from these states' forms and their relatives' (with other ligands, or more or fewer, on this slab or a like one), and most were first relaxed and ranked with a second learned potential. Such a start led DFT to the given form of [the starting surface], [the surface with 3 tfac on its Hf atom and 3 F fewer] and [the surface without its Hf atom and 4 F]. This record's counts and times leave out that ranking, and the starts that weren't kept. Molecules' shapes and spins were searched with the learned potential OrbMol-v2. DFT relaxed the lowest one or few of each, and its own lowest is given. A lower form may exist."}, "known_errors": ["This sort missed our check against the temperatures at which chlorosilanes and TiCl₄ begin to etch fluoride powders, which tests only an order. Over 17 cases, the energy of an atom's whole removal from one flat face in r²SCAN+rVV10 put 28 of 38 like pairs (74%) in the measured order, where the mark was 75% and chance gives 50%. Those cases rest on seven slabs, and no other ligand or sort of surface was tested.", "A search with twice the effort and another seed led DFT to a form of one of the changed surfaces over 0.1 eV lower in 11 of 46 repeated cases (by up to 1.33 eV). Those repeats were made without any deeper search. On halides, slabs with 1.5 to 2.1 times the atoms changed 12 cases' energies by 0.076 eV on average (2.1% of their mean size), and by at most 0.22. VASP, on the same structures and where it found the same total moments, changed 26 cases' energies by 0.035 eV on average (1.3% of their mean size), and by at most 0.18. A finer k-mesh changed 24 cases' energies by 0.007 eV on average (0.2% of their mean size), and by at most 0.08.", "With two or more ligands on the atom, one search alone can miss a far lower form. ", "Molecules and crystals passed our check of the changes between like cases, against measured or tabulated enthalpies, which include the vibrations that these energies lack. r²SCAN+rVV10's mean errors, with their shares of the enthalpies' mean size, were 0.17 eV (5%) for 19 sublimations of halides, 0.10 eV (9%) for 13 gaseous dimers and adducts, 0.31 eV (33%) for 9 gas reactions that each exchange two to four F for Cl (half of it from InF₃ alone) and 0.33 eV (35%) for 4 reactions that form gaseous acetylacetonates. In the first two groups its values mostly lie above the enthalpies. On r²SCAN+rVV10's structures the four shares were 4, 8, 50 and 52% in HSE06-D3(BJ); 11, 10, 39 and 46% in rev-vdW-DF2; 43, 42, 41 and 53% in RPBE; 4, 5, 35 and 24% in ωB97M-V.", "Energies are electronic ones, extrapolated to no smearing, with no zero-point, thermal or entropy terms and no spin–orbit coupling. They hold for this slab and coverage, and the slab's size wasn't varied for this case.", "These are differences between minima. No barrier was calculated, nor any decomposition of the ligands, and each gas is the one written molecule, though some would condense or form larger ones."], "doubts": ["Some of these results are doubtful; see the notes after them."], "values": [{"quantity": "energy to take up the last ligand from its acid", "definition": "[the surface with 2 tfac on its Hf atom and 2 F fewer] + Htfac → [the surface with 3 tfac on its Hf atom and 3 F fewer] + HF", "eV": {"r²SCAN+rVV10": 0.04, "HSE06-D3(BJ)": 0.0, "rev-vdW-DF2": 0.18, "RPBE": 1.06, "ωB97M-V": -0.02}, "agreement": "The 4 methods with dispersion lie on both sides of zero, and span 0.20 eV. RPBE, without dispersion, has the same sign as r²SCAN+rVV10."}, {"quantity": "energy for the atom to leave with its ligands", "definition": "[the surface with 3 tfac on its Hf atom and 3 F fewer] → [the surface without its Hf atom and 4 F] + HfF(tfac)₃", "eV": {"r²SCAN+rVV10": 3.8, "HSE06-D3(BJ)": 3.7, "rev-vdW-DF2": 2.84, "RPBE": -0.4, "ωB97M-V": 3.91}, "agreement": "The 4 methods with dispersion agree on the sign, and span 1.07 eV, or 28% of r²SCAN+rVV10's value. RPBE, without dispersion, has the opposite sign to r²SCAN+rVV10."}, {"quantity": "energy for the atom to leave as its plain halide", "definition": "[the starting surface] → [the surface without its Hf atom and 4 F] + HfF₄", "eV": {"r²SCAN+rVV10": 2.78, "HSE06-D3(BJ)": 2.59, "rev-vdW-DF2": 2.19, "RPBE": 1.03, "ωB97M-V": 2.87}, "agreement": "The 4 methods with dispersion agree on the sign, and span 0.68 eV, or 24% of r²SCAN+rVV10's value. RPBE, without dispersion, has the same sign as r²SCAN+rVV10."}, {"quantity": "energy of the whole removal from this site", "definition": "[the starting surface] + 3 Htfac → [the surface without its Hf atom and 4 F] + HfF(tfac)₃ + 3 HF", "eV": {"r²SCAN+rVV10": 2.3, "HSE06-D3(BJ)": 2.21, "rev-vdW-DF2": 2.06, "RPBE": 1.96, "ωB97M-V": 2.13}, "agreement": "The 4 methods with dispersion agree on the sign, and span 0.24 eV, or 10% of r²SCAN+rVV10's value. RPBE, without dispersion, has the same sign as r²SCAN+rVV10."}], "notes": ["With 2 tfac, 1 of the surface's own O has changed site. That state's energy includes this, on which the methods can differ much.", "With 3 tfac, 1 of the surface's own O has changed site. That state's energy includes this, on which the methods can differ much.", "With 3 tfac, the Hf atom has moved 6.6 Å from its place in the rebuilt surface."], "states": {"about": "All of these are r²SCAN+rVV10's, unless a key names another method. An atom's number is its place in the cell, and a bonded neighbour is any atom within about 1.3 times the sum of the covalent radii. A slab's gap and edges are those of the whole thin slab at its k-points, surface states and underside included, so they aren't the material's own. Where a molecule has no bound empty level, its LUMO is a state of its box. The dipole is the whole cell's, and is positive where its positive end is on top. Numbers differ from state to state. Positions are those of the reacting atom, its ligands and their bonded neighbours, or of the atoms around a vacancy, with the vacuum along +z.", "each": [{"state": "the starting surface", "formula": "Hf₃₆O₄₈F₄₈", "other_starts_relaxed_by_dft_lie_higher_by_eV": [0.22, 0.35, 0.62, 0.67, 0.68, 0.76, 0.77, 0.9, 1.19], "bonded_neighbours_Å": {"Hf112": "F127 1.88, F131 1.89, F95 1.89, F125 2.19, F130 2.20, F128 2.22"}, "bonds_that_tie_it_to_the_surface_Å": {"Hf112": [2.19, 2.2, 2.22]}, "bader_charges_e": {"Hf112": 2.85}, "gap_eV": {"r²SCAN+rVV10": 5.09, "HSE06-D3(BJ)": 6.27}, "band_edges_from_the_vacuum_eV": {"r²SCAN+rVV10": {"highest_filled": -9.91, "lowest_empty": -4.83}, "HSE06-D3(BJ)": {"highest_filled": -10.78, "lowest_empty": -4.51}}, "dipole_e_Å": -0.24, "positions_Å": "F95 0.26 -3.77 18.75; Hf112 -0.50 -2.18 18.07; F125 -1.22 -0.74 16.59; F127 -1.98 -1.86 19.19; F128 0.85 -2.43 16.33; F130 -1.84 -3.41 16.84; F131 0.70 -0.86 18.68"}, {"state": "the surface with 2 tfac on its Hf atom and 2 F fewer", "formula": "Hf₃₆C₁₀H₈O₅₂F₅₂", "other_starts_relaxed_by_dft_lie_higher_by_eV": [0.04, 0.08, 0.09, 1.75, 1.84, 1.88, 2.11], "bonded_neighbours_Å": {"Hf112": "O131 2.06, O140 2.08, O145 2.08, O154 2.10, F128 2.09, F101 2.13, F120 2.13"}, "bonds_that_tie_it_to_the_surface_Å": {"Hf112": [2.09, 2.13, 2.13]}, "ligands'_bonds_to_metal_atoms_Å": ["tfac: O131–Hf112 2.06, O140–Hf112 2.08", "tfac: O145–Hf112 2.08, O154–Hf112 2.10"], "rise_from_its_starting_place_Å": -0.05, "bader_charges_e": {"Hf112": 2.84, "O131": -1.21, "O140": -1.23, "O145": -1.21, "O154": -1.23, "sum over the ligands": -1.18}, "gap_eV": {"r²SCAN+rVV10": 3.53, "HSE06-D3(BJ)": 4.39}, "dipole_e_Å": 1.21}, {"state": "the surface with 3 tfac on its Hf atom and 3 F fewer", "formula": "Hf₃₆C₁₅H₁₂O₅₄F₅₄", "other_starts_relaxed_by_dft_lie_higher_by_eV": [0.09, 0.52, 0.54, 0.57, 1.03, 1.25, 2.2, 2.48, 2.49, 2.51], "bonded_neighbours_Å": {"Hf111": "O144 2.08, O139 2.09, O153 2.10, O158 2.10, O130 2.12, F128 2.09, F125 2.13"}, "bonds_that_tie_it_to_the_surface_Å": {"Hf111": [2.09, 2.13]}, "ligands'_bonds_to_metal_atoms_Å": ["tfac: O130–Hf111 2.12, O139–Hf111 2.09", "tfac: O144–Hf111 2.08, O153–Hf111 2.10", "tfac: O158–Hf111 2.10, O167–Hf112 2.06"], "rise_from_its_starting_place_Å": -0.03, "bader_charges_e": {"Hf111": 2.84, "O130": -1.22, "O139": -1.23, "O144": -1.23, "O153": -1.23, "O158": -1.24, "O167": -1.25, "sum over the ligands": -1.87}, "gap_eV": {"r²SCAN+rVV10": 3.3, "HSE06-D3(BJ)": 4.11}, "band_edges_from_the_vacuum_eV": {"r²SCAN+rVV10": {"highest_filled": -6.99, "lowest_empty": -3.69}, "HSE06-D3(BJ)": {"highest_filled": -7.48, "lowest_empty": -3.37}}, "dipole_e_Å": 1.06, "positions_Å": "Hf111 0.66 5.72 18.04; Hf112 4.89 7.09 15.02; F125 -0.31 6.75 16.44; F128 1.60 4.98 16.33; O130 0.35 5.79 20.14; C131 0.58 6.70 21.00; C132 0.25 6.27 22.43; F133 0.89 7.02 23.34; F134 0.57 5.00 22.65; F135 -1.07 6.41 22.63; C136 1.02 7.99 20.76; C137 1.15 8.48 19.45; C138 1.59 9.87 19.17; O139 0.89 7.75 18.43; H140 1.21 8.64 21.59; H141 1.80 10.43 20.07; H142 2.48 9.84 18.53; H143 0.83 10.38 18.57; O144 -1.34 5.16 18.15; C145 -1.94 4.06 18.48; C146 -3.44 4.25 18.71; F147 -4.06 4.67 17.60; F148 -3.63 5.20 19.66; F149 -4.03 3.13 19.13; C150 -1.36 2.83 18.64; C151 0.05 2.67 18.54; C152 0.65 1.32 18.67; O153 0.82 3.66 18.40; H154 -1.98 1.97 18.83; H155 1.70 1.34 18.38; H156 0.10 0.61 18.05; H157 0.57 0.98 19.71; O158 2.69 5.73 18.55; C159 3.71 5.62 19.30; C160 3.56 4.73 20.56; F161 2.63 3.80 20.41; F162 3.22 5.51 21.61; F163 4.71 4.13 20.88; C164 4.92 6.28 19.19; C165 5.34 7.18 18.20; C166 6.53 8.01 18.50; O167 4.77 7.31 17.07; H168 5.60 6.14 20.02; H169 6.69 8.11 19.57; H170 6.44 8.99 18.02; H171 7.41 7.54 18.06"}, {"state": "Htfac", "formula": "C₅H₅O₂F₃", "bonded_neighbours_Å": {"H1": "O11 1.02"}, "bader_charges_e": {"H1": 0.65, "O11": -1.19}}, {"state": "HF", "formula": "HF", "bonded_neighbours_Å": {"H1": "F2 0.92"}, "bader_charges_e": {"H1": 0.72, "F2": -0.72}}, {"state": "the surface without its Hf atom and 4 F", "formula": "Hf₃₅O₄₈F₄₄", "other_starts_relaxed_by_dft_lie_higher_by_eV": [0.29, 0.32, 0.35, 0.35, 0.69, 0.93, 1.0, 1.0, 1.02, 1.18], "bonded_neighbours_Å": {"F124": "Hf105 1.89", "F126": "Hf111 1.89", "F121": "Hf103 1.89", "Hf105": "F124 1.89, F100 2.22, O93 2.11, O110 2.14, O88 2.18, O86 2.21, O80 2.23", "F123": "Hf106 1.90", "Hf112": "F127 1.87, F116 2.10, F99 2.22, F113 2.43, O85 2.05, O110 2.12, O88 2.14", "Hf106": "F123 1.90, F119 2.18, O89 2.10, O108 2.12, O85 2.14, O91 2.23, O79 2.27"}, "gap_eV": {"r²SCAN+rVV10": 5.04, "HSE06-D3(BJ)": 6.23}, "dipole_e_Å": -0.01, "positions_Å": "Hf105 -3.50 9.35 14.50; Hf106 2.61 13.06 14.53; Hf112 -0.61 10.79 15.18; F121 -6.46 10.78 16.63; F123 2.82 12.85 16.41; F124 -3.72 9.42 16.38; F126 -7.11 7.24 16.94"}, {"state": "HfF(tfac)₃", "formula": "HfC₁₅H₁₂O₆F₁₀", "other_starts_relaxed_by_dft_lie_higher_by_eV": [0.08], "bonded_neighbours_Å": {"Hf1": "F2 1.91, O26 2.13, O40 2.13, O12 2.13, O31 2.17, O3 2.17, O17 2.17"}, "bader_charges_e": {"Hf1": 2.8, "F2": -0.71, "O3": -1.23, "O12": -1.23, "O17": -1.23, "O26": -1.23, "O31": -1.23, "O40": -1.23}, "homo_lumo_gap_eV": {"r²SCAN+rVV10": 3.42, "HSE06-D3(BJ)": 4.27}, "positions_Å": "Hf1 9.45 10.30 10.76; F2 8.08 9.05 10.27; O3 9.41 12.40 11.30; C4 9.42 13.44 10.59; C5 9.73 14.71 11.39; F6 9.79 15.81 10.63; F7 10.90 14.58 12.03; F8 8.78 14.91 12.32; C9 9.15 13.53 9.24; C10 8.78 12.39 8.50; C11 8.43 12.51 7.05; O12 8.70 11.23 9.00; H13 9.19 14.49 8.75; H14 9.20 11.99 6.47; H15 8.37 13.54 6.72; H16 7.49 12.00 6.86; O17 10.90 10.35 12.38; C18 10.80 10.77 13.56; C19 12.16 10.96 14.24; F20 12.80 9.78 14.31; F21 12.93 11.80 13.54; F22 12.06 11.44 15.49; C23 9.64 11.05 14.26; C24 8.38 10.81 13.68; C25 7.13 11.05 14.46; O26 8.23 10.39 12.49; H27 9.70 11.40 15.28; H28 6.46 10.20 14.35; H29 6.62 11.91 14.03; H30 7.33 11.25 15.51; O31 11.21 11.04 9.73; C32 12.38 10.56 9.65; C33 13.40 11.58 9.12; F34 13.06 11.97 7.88; F35 13.41 12.67 9.90; F36 14.65 11.10 9.07; C37 12.79 9.28 9.95; C38 11.86 8.30 10.35; C39 12.30 6.90 10.61; O40 10.62 8.54 10.50; H41 13.83 9.01 9.83; H42 11.63 6.21 10.10; H43 12.20 6.71 11.68; H44 13.33 6.72 10.32"}, {"state": "HfF₄", "formula": "HfF₄", "bonded_neighbours_Å": {"Hf1": "F5 1.89, F2 1.89, F4 1.89, F3 1.89"}, "bader_charges_e": {"Hf1": 2.78, "F5": -0.69}}]}, "notes_on_the_results": {"doubts": ["In the surface with 2 tfac on its Hf atom and 2 F fewer the ligands come within 2.6 Å of their periodic images, so its energy is that of a crowded layer.", "In the surface with 3 tfac on its Hf atom and 3 F fewer the ligands come within 2.7 Å of their periodic images, so its energy is that of a crowded layer.", "In the surface with 3 tfac on its Hf atom and 3 F fewer, 4 atoms that lay over 6 Å from the site have moved by over 0.9 Å, so its energy includes a wider rearrangement, and may depend on the cell."]}, "run_times": ["r²SCAN+rVV10 relaxation in our DFT code, with the learned potential PET-MAD choosing the steps, 55 runs (127 to 171 atoms): 49 to 769 s each on 16 vCPUs (AMD EPYC, AMD EPYC 9755, Intel Xeon).", "r²SCAN+rVV10 single point in our DFT code, with a search for lower electronic states, 55 runs (127 to 171 atoms): 107 to 737 s each on 16 vCPUs (AMD EPYC, AMD EPYC 9755, Intel Xeon, Intel Xeon 6975P-C, Intel Xeon Platinum 8488C).", "search for low forms with the learned potential PET-MAD and D3(BJ), 15 runs (127 to 171 atoms): 1,210 to 8,606 s each on 16 vCPUs (AMD EPYC, Intel Xeon).", "search for low forms with the learned potential PET-MAD and D3(BJ), 2 runs (132 atoms): 2,645 to 3,143 s each on 32 vCPUs (AMD EPYC).", "rev-vdW-DF2 single point in our DFT code, with a search for lower electronic states, 5 runs (127 to 171 atoms): 71 to 200 s each on 16 vCPUs (AMD EPYC, AMD EPYC 9755).", "RPBE single point in our DFT code, with a search for lower electronic states, 5 runs (127 to 171 atoms): 51 to 157 s each on 16 vCPUs (AMD EPYC, AMD EPYC 9755).", "HSE06-D3(BJ) single point in our DFT code, with a search for lower electronic states, 5 runs (127 to 171 atoms): 23 to 40 s each on one H100.", "ωB97M-V single point in our DFT code, with a search for lower electronic states, 5 runs (127 to 171 atoms): 56 to 85 s each on one H100.", "search for a molecule's low forms with the learned potential OrbMol-v2, 4 runs (2 to 44 atoms): 16 to 680 s each on 8 vCPUs (AMD EPYC, Intel Xeon).", "r²SCAN+rVV10 relaxation of a molecule in our DFT code, with the learned potential OrbMol-v2 choosing the steps, 5 runs (2 to 44 atoms): 12 to 98 s each on 16 vCPUs (AMD EPYC).", "r²SCAN+rVV10 single point of a molecule in our DFT code, with a search for lower electronic states, 3 runs (15 to 44 atoms): 43 to 257 s each on 16 vCPUs (AMD EPYC, AMD EPYC 9755, Intel Xeon).", "rev-vdW-DF2 single point of a molecule in our DFT code, with a search for lower electronic states, 2 runs (15 to 44 atoms): 20 to 199 s each on 16 vCPUs (AMD EPYC, Intel Xeon).", "RPBE single point of a molecule in our DFT code, with a search for lower electronic states, 2 runs (15 to 44 atoms): 10 to 113 s each on 16 vCPUs (AMD EPYC, Intel Xeon).", "HSE06-D3(BJ) single point of a molecule in our DFT code, with a search for lower electronic states, 2 runs (5 to 15 atoms): 11 to 19 s each on one H200.", "ωB97M-V single point of a molecule in our DFT code, with a search for lower electronic states (15 atoms): 22 s on one H200.", "r²SCAN+rVV10 single point of a molecule in our DFT code, with a search for lower electronic states, 2 runs (2 to 5 atoms): 32 to 57 s each on 8 vCPUs (AMD EPYC).", "rev-vdW-DF2 single point of a molecule in our DFT code, with a search for lower electronic states, 2 runs (2 to 5 atoms): 18 to 22 s each on 8 vCPUs (AMD EPYC).", "RPBE single point of a molecule in our DFT code, with a search for lower electronic states, 2 runs (2 to 5 atoms): 9 to 11 s each on 8 vCPUs (AMD EPYC).", "HSE06-D3(BJ) single point of a molecule in our DFT code, with a search for lower electronic states (2 atoms): 19 s on 8 vCPUs (AMD EPYC).", "ωB97M-V single point of a molecule in our DFT code, with a search for lower electronic states (2 atoms): 66 s on 8 vCPUs (AMD EPYC).", "HSE06-D3(BJ) single point of a molecule in our DFT code, with a search for lower electronic states (44 atoms): 16 s on one H100.", "ωB97M-V single point of a molecule in our DFT code, with a search for lower electronic states, 2 runs (5 to 44 atoms): 17 to 52 s each on one H100."]}